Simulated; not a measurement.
{"film": "amorphous In–Zn oxide (In:Zn = 1:2)", "defect": "one H in an oxygen vacancy", "method": "Plane-wave PAW DFT in VASP 6.6.1, with the potentials In_d, Ga_d_GW, Zn, O and H, at 450 eV, in a periodic amorphous cell of about 72 metal atoms, made self-consistent at the one k-point (¼, ¼, ¼). Each run begins with a rough one in PBEsol, which in a charged cell gives a BRMIX warning, as it starts from neutral atoms. Every run is a single point at a structure that r²SCAN relaxed in our DFT code, in a cell that a learned potential had quenched. A defect's structure is a minimum from a search about one site. It needn't be the lowest there, nor its charge the stable one. The cell has one defect for about 100 O, and a uniform background cancels any charge. Its O are matched to the perfect film's by the least movement, which also names any vacant site, and a distance from the defect is from the nearest of that site and its H. r²SCAN and LAK are meta-GGAs, and HSE06 is a screened hybrid. A quadrupole coupling, as NMR sees it, is C_Q = eQV_zz/h, where V_zz is the largest principal value in size of the electric field gradient at the nucleus, with the atoms at rest and no spin. η is that tensor's asymmetry, from 0 to 1, and near 1 the sign of C_Q means little. Q is 2.85783 for ²H, −25.58 for ¹⁷O, 772 for ¹¹⁵In, 107 for ⁷¹Ga and 122 for ⁶⁷Zn, in mb (Pyykkö, Mol. Phys. 116, 1328, 2018), the last good to 8%. The cores are frozen, so their polarisation is left out. The atoms described are any H, any hydroxyl's O, the nearest metal to any H on metal and, where electrons are trapped, the nearby metal or pair of metals whose spheres gain most s electrons in r²SCAN. Beside an H, those must also match the metals that hold the electrons in our DFT code. If that leaves no O or no metal, the most changed one is added, which is that within 4 Å whose 1s level the defect moves most, up or down. In, Ga and Zn count as bonded to O within 2.65, 2.35 and 2.5 Å, and to H within 2.45, 2.2 and 2.25, and H to O within 1.3.", "film's_making": "The film is modelled by 7 cubic, periodic and stoichiometric cells of 156 atoms, with no surface and no hydrogen of their own. A learned potential cooled each from a melt, at 10 K/ps from 1,900 to 700 K, at no pressure. 1 more of this film's cells was dropped for beginning to crystallise. r²SCAN relaxed the cells to zero pressure, though a cube keeps a shear stress of about 1 GPa, and aged them: it put a vacancy (neutral, and +2) or a proton at each O, or a hydride beside each metal atom, relaxed, undid that and relaxed again, and kept any form that was over 0.04 eV lower with no O–O or metal–metal bond. A wider search can still find lower ones. A sputtered or ALD film isn't made so, and its structure may differ.", "known_errors": "Against PySCF's r²SCAN with all electrons in 11 small molecules, the gradients at In, Ga and Zn were on average 10 to 12% too small with the usual potentials, and 2 to 4% with semicore ones, which free the next s and p shells. With either they were about 4% too small at O, and 3% too large at H. In four cells of amorphous InGaZnO₄, semicore potentials raised In's by 10%, Ga's by 9% and Zn's by 4%. No value here is corrected for that. In five defects' cells with the usual potentials, a cutoff of 600 eV or four k-points moved an element's in r²SCAN by under 1% on average. No larger cell was tried, and no second code has repeated a film.", "lab_check": "Against seven measured couplings of Zn, Ga and O in crystalline oxides and hydroxides, r²SCAN's median miss was 20%, which misses our bar of 15%, LAK's 20% and HSE06's 18%. r²SCAN's were 20 to 26% too small at three Ga, 43% at the one Zn, and up to 17% too large at three O. With semicore potentials, which we tried afterwards, its median miss was 18%. We found none at In or H, or in a film.", "series": "Quadrupole couplings: single H atoms in oxygen vacancies in amorphous In–Zn oxide (In:Zn = 1:2)", "cell": {"name": "cell 1, site 143", "atoms_with_no_defect": "In24 Zn48 O84", "side_Å": 12.46, "film's_density_g/cm³": 6.17}, "charge": "+1", "hydrogen_is": "H on metal", "metals_about_the_vacant_site_in_the_perfect_film": "In2Zn2", "atoms_within_4_Å_of_the_defect_or_described_below,_by_their_numbers_in_this_cell,_xyz_in_Å": "the vacant site: 0.34 -0.14 0.13; H 155: 0.00 0.00 0.00; Zn 29: -0.53 -0.18 -1.66; Zn 25: 0.37 1.66 1.17; In 5: -0.66 -1.97 0.46; In 21: 2.60 -0.73 0.78; O 141: 2.31 1.29 0.84; O 102: 1.67 -2.55 0.36; O 136: -1.63 1.62 1.56; O 144: -0.51 -2.15 -1.71; O 133: -0.93 -1.21 2.40; O 154: 0.44 1.25 -2.51; O 110: -2.76 -1.39 0.54; O 121: 3.04 -0.90 -1.51; Zn 56: -2.57 -0.10 2.00; O 103: -2.38 -0.39 -2.37; O 132: 0.33 3.37 0.30; Zn 31: 0.41 -0.31 3.55; O 111: 2.12 -1.14 2.98; Zn 51: -2.62 2.34 0.09; Zn 70: 2.04 -0.03 -2.99; O 143: 0.48 1.63 3.24; In 16: 0.35 3.26 -1.74; O 81: -1.86 3.05 -1.62; Zn 67: -3.78 -0.83 -0.99", "nuclei": [{"nucleus": "²H of atom 155", "is": "an H on metal", "neighbours_(and_how_many_O_each_metal_has)": "Zn at 1.75 Å (3 O), Zn at 2.06 Å (4 O), In at 2.13 Å (5 O); nearest O at 2.77 and 2.78 Å", "C_Q_MHz": {"r²SCAN": -0.028, "LAK": -0.029, "HSE06": -0.03}, "η": {"r²SCAN": 0.92, "LAK": 0.9, "HSE06": 0.95}}, {"nucleus": "¹⁷O of atom 141", "is": "the most changed O within 4 Å", "neighbours_(and_how_many_O_each_metal_has)": "Zn at 2.00 Å (4 O), In at 2.05 Å (5 O), In at 2.10 Å (5 O)", "from_the_defect_Å": 2.54, "in_the_perfect_film": "In at 2.04 Å (5 O), Zn at 2.07 Å (5 O), In at 2.09 Å (6 O)", "moved_from_there_Å": 0.23, "in_the_perfect_film_in_r²SCAN": {"C_Q_MHz": 4.59, "η": 0.76}, "C_Q_MHz": {"r²SCAN": 5.63, "LAK": 5.23, "HSE06": 5.9}, "η": {"r²SCAN": 0.55, "LAK": 0.57, "HSE06": 0.56}}, {"nucleus": "⁶⁷Zn of atom 29", "is": "the nearest metal to an H on metal", "neighbours": "O at 1.92, 1.97 and 2.00 Å; H at 1.75 Å; nearest metal In at 2.78 Å", "from_the_defect_Å": 1.75, "in_the_perfect_film": "O at 1.93, 1.96, 1.99 and 2.04 Å; nearest metal Zn at 2.82 Å", "moved_from_there_Å": 0.12, "in_the_perfect_film_in_r²SCAN": {"C_Q_MHz": 32.0, "η": 0.4}, "C_Q_MHz": {"r²SCAN": 25.8, "LAK": 26.3, "HSE06": 26.2}, "η": {"r²SCAN": 0.74, "LAK": 0.72, "HSE06": 0.77}}], "other_atoms_within_4_Å": {"columns": "the atom (and its neighbours), its distance from the defect in Å, C_Q in MHz in the perfect film in r²SCAN, the same here in r²SCAN, LAK and HSE06, and η here in r²SCAN", "rows": ["Zn 25 (4 O and 1 H, was 5 O) 2.06 10.8 24.4 24.9 24.8 0.28", "In 5 (5 O and 1 H, was 5 O) 2.12 218 -194 -192 -207 0.96", "In 21 (5 O, was 6 O) 2.42 268 -259 -257 -274 0.69", "O 102 (In3Zn, was In2Zn) 2.76 3.92 3.51 3.28 3.69 0.77", "O 136 (InZn3) 2.77 -2.68 -2.09 -2.01 -2.18 0.62", "O 144 (In2Zn2) 2.80 3.31 3.48 3.27 3.66 0.28", "O 133 (InZn3) 2.81 -1.67 -2.43 -2.33 -2.56 0.84", "O 154 (InZn3) 2.83 -4.28 -4.19 -3.98 -4.42 0.69", "O 110 (InZn3) 3.14 1.40 -1.42 -1.35 -1.54 0.97", "O 121 (In2Zn2) 3.25 1.28 -1.31 -1.16 -1.43 0.66", "Zn 56 (4 O) 3.26 22.8 22.5 23.0 22.8 0.52", "O 103 (In2Zn2) 3.39 -3.50 -3.56 -3.43 -3.70 0.55", "O 132 (InZn2) 3.40 4.78 4.91 4.57 5.16 0.41", "Zn 31 (4 O) 3.43 18.1 -16.5 -16.6 -17.3 0.92", "O 111 (In2Zn2) 3.51 2.15 2.10 1.91 2.30 0.47", "Zn 51 (4 O) 3.52 -18.1 -16.4 -16.7 -17.2 0.28", "Zn 70 (4 O) 3.55 -20.7 20.0 20.3 20.2 0.93", "O 143 (InZn3) 3.58 2.83 2.62 2.52 2.69 0.12", "In 16 (5 O) 3.71 116 99 98 106 0.28", "O 81 (In2Zn2) 3.92 -1.95 -1.91 -1.75 -2.09 0.54", "Zn 67 (5 O, was 4 O) 3.99 -17.1 -15.5 -15.8 -15.8 0.89"]}, "run_times": ["r²SCAN ground state, with core levels and field gradients, in VASP, 2 runs (156 atoms): 585 to 812 s each on 16 vCPUs (AMD EPYC).", "LAK ground state, with core levels and field gradients, in VASP (156 atoms): 993 s on 16 vCPUs (AMD EPYC).", "HSE06 ground state, with core levels and field gradients, in VASP (156 atoms): 2,628 s on 16 vCPUs (Intel Xeon)."]}